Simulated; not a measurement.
{"formula": "Cs2HfF6", "space_group": "P-3m1", "property": "the electronic and static permittivities, Born charges and optical vibrations at Γ", "method": {"name": "a repeat of the dielectric response, starting from the crystal as relaxed in r²SCAN", "program": "VASP 6.6.1", "run_in": "r²SCAN", "the_first_calculation_was_run_in": "r²SCAN", "as_run": ["VASP calculated the response to a field from finite fields, and the vibrations at Γ from displacements in r²SCAN, for the crystal as our DFT code relaxed it."], "by_quantity": ["birefringence: r²SCAN, of the electrons alone, at long wavelengths; in size", "refractive index: r²SCAN, of the electrons alone, at long wavelengths"], "the_first_calculation_in_general": "Perturbation theory gives the electronic permittivity and, except in most magnets, the Born charges. Where it can't take the ground state's functional, another stands in. Harmonic vibrations give the ions' part. Against measurements, r²SCAN's electronic permittivity was typically 5% off (HSE06's 2%), at worst 31% high or 66% low, and the top frequency 3%. Across 120 crystals, r²SCAN's static permittivity was typically 4% off below 20, and 21% above. Our DFT code gives the electrons' response and force constants. A repeat uses VASP. Our own scripts take slopes where runs give only forces or Berry phases, impose symmetry and sum rules, find the modes, and apply Gonze and Lee's formulas.", "caveats": ["VASP's response to a field is on a fixed k-mesh, and unlike our DFT code's has no test of its own error."]}, "notes": ["VASP calculated the response to a field from finite fields, and the vibrations at Γ from displacements in r²SCAN, for the crystal as our DFT code relaxed it.", "VASP's response to a field is on a fixed k-mesh, and unlike our DFT code's has no test of its own error. We set its finite fields up to 2.5 times as strong as those from which VASP warns of tunnelling."], "values": {"electronic_permittivity": 2.23, "static_permittivity": 7.1, "refractive_index": 1.493, "birefringence": 0.023, "lowest_optical_vibration_at_Γ_in_cm⁻¹": 57, "highest_vibration_at_Γ_without_the_longitudinal_shift_in_cm⁻¹": 590, "highest_vibration_at_Γ_with_the_longitudinal_shift_in_cm⁻¹": 590}, "structure": {"cell": {"a": 6.382, "c": 4.986}, "sites": [["Cs", "2d", "1/3", "2/3", 0.3032], ["Hf", "1a", 0, 0, 0], ["F", "6i", 0.1513, 0.8487, 0.7779]], "relaxed_in": "r²SCAN", "starting_structure": "a measured one from the Crystallography Open Database"}, "notes_on_the_results": {"notes": ["Electronic permittivity ε∞, with the ions held: 2.25 in the plane of a and b and 2.18 along c, with a mean of 2.23. Well below the gap and above the vibrations, the mean gives a refractive index of 1.493, and the birefringence is 0.023, with the lower index for a field along c.", "Born charges in e, as means over directions: Cs +1.36, Hf +4.38, F −1.18 (principal values −1.87, −0.90 and −0.78).", "Static permittivity, with the ions free and the cell held: 7.05 in the plane of a and b and 7.32 along c, with a mean of 7.14. Of the 4.92 that the ions add to the mean, 2.12 comes from the vibration at 79 cm⁻¹ (kinetic energy 52% Cs, 25% Hf and 23% F), 1.04 from that at 66 cm⁻¹ (52% Cs, 30% Hf and 18% F) and 0.70 from that at 200 cm⁻¹ (73% F and 27% Hf). The polar vibrations' mean frequency, weighted by what each adds and taken over inverse squares, is 89 cm⁻¹.", "Optical vibrations at Γ, without the longitudinal shift, in cm⁻¹: 57, 66*, 68 (×2), 75, 79 (×2), 79* (×2), 137* (×2), 156, 164*, 200* (×2), 235 (×2), 245, 472*, 478* (×2), 484 (×2), 590. Those marked * are infrared-active. The lowest one's kinetic energy is 100% Cs, and the highest one's 100% F. With the field that a long polar wave brings, the polar vibrations reach 540 cm⁻¹ at most, so the highest frequency is still the 590 of one that isn't polar."]}, "run_times": {"this_calculation": ["VASP, r²SCAN finite-field permittivity and Born charges with their ground state (9 atoms, 36 k-points): 9.4 min on 16 vCPUs (AMD EPYC).", "VASP, r²SCAN forces in one displaced cell for Γ phonons, 8 runs (9 atoms, 60 k-points): 45 s to 4.1 min each on 16 vCPUs, summing to 12 min.", "Together these used 5.7 vCPU-hours."]}}